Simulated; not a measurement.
{"series": "Knocking Cl, kicked with any ligands of its own, off Si(111), with one H on each top Si atom, along the normal, after a modification (added HCl)", "what_changes": "the coverage, and with it the site", "about": "These values are gathered from the members' own records, and the series may have further members that aren't given here. A pair of members is compared in the methods that have both. The methods disagree on it if two put it in opposite orders, each by more than any stated margin, and it's otherwise too close to tell if one is within that margin. Signs are counted likewise. A percentage is null where the mean size is within the margin. Agreement between methods doesn't show that they're right.", "quantities": [{"quantity": "the least kick that takes it off, in eV", "methods_and_checks": ["Molecular dynamics in r²SCAN in VASP, on few k-points, with each threshold found to within 3%. Where surfaces are compared, each has one site, chosen for its few bonds to the host, and beside a foreign atom if any is. It needn't be the easiest site. A group's atoms all get the same velocity, and the threshold for a recoil of just one of them could be quite different. A sample was searched again in other functionals. Three thresholds in r²SCAN were checked against electron-beam damage. A threshold's largest part is the energy to free an atom, which was checked by 24 elements' cohesive energies, without zero-point or spin–orbit terms. In r²SCAN those are a mean of 0.36 eV (6%) off, and the differences between elements 0.51 eV (25%), of which 94% have the right sign. The three thresholds meet the marks that were set beforehand, but those differences miss theirs, of 20%, so a comparison between elemental solids is rough."], "members": [{"member": "1 in the cell, or 0.9 per nm²: Cl from atom 72, with 1 bond to Si", "r²SCAN": 4.77}, {"member": "2 in the cell, or 1.7 per nm²: Cl from atom 72, with 1 bond to Si", "r²SCAN": 4.79}, {"member": "3 in the cell, or 2.6 per nm²: Cl from atom 70, with 1 bond to Si", "note": "Cl₃Si leaves.", "r²SCAN": 3.9}, {"member": "4 in the cell, or 3.5 per nm²: Cl from atom 68, with 1 bond to Si", "note": "Cl₃Si leaves.", "r²SCAN": 4.07, "PBEsol": 4.37, "RPBE": 3.35}, {"member": "6 in the cell, or 5.2 per nm²: Cl from atom 45, with 1 bond to Si", "r²SCAN": 5.94}]}, {"quantity": "the frozen removal energy, in eV", "methods_and_checks": ["In VASP, on few k-points. The energy to take the kicked atoms far away with every atom frozen, theirs and the slab's, as single points on the r²SCAN structure. The slab and the free atoms are each neutral, and each the lowest that a few starting spins led to. The other methods start from r²SCAN's electronic states, and only rVV10 has long-range dispersion. Nothing relaxes, so it's more than a desorption energy. It can't be measured."], "members": [{"member": "1 in the cell, or 0.9 per nm²: Cl from atom 72, with 1 bond to Si", "r²SCAN": 4.16, "r²SCAN+rVV10": 4.27, "PBEsol": 4.43, "RPBE": 3.9, "HSE06": 4.16}, {"member": "2 in the cell, or 1.7 per nm²: Cl from atom 72, with 1 bond to Si", "r²SCAN": 4.16, "r²SCAN+rVV10": 4.27, "PBEsol": 4.42, "RPBE": 3.9, "HSE06": 4.16}, {"member": "3 in the cell, or 2.6 per nm²: Cl from atom 70, with 1 bond to Si", "r²SCAN": 4.43, "r²SCAN+rVV10": 4.53, "PBEsol": 4.7, "RPBE": 4.11, "HSE06": 4.42}, {"member": "4 in the cell, or 3.5 per nm²: Cl from atom 68, with 1 bond to Si", "r²SCAN": 4.39, "r²SCAN+rVV10": 4.49, "PBEsol": 4.66, "RPBE": 4.07, "HSE06": 4.38}, {"member": "6 in the cell, or 5.2 per nm²: Cl from atom 45, with 1 bond to Si", "r²SCAN": 4.46, "r²SCAN+rVV10": 4.53, "PBEsol": 4.73, "RPBE": 4.21, "HSE06": 4.47}], "agreement": {"margin": 0.1, "all methods": {"on_each_member's_sign": {"agree": 5, "disagree": 0}, "on_each_pair's_order": {"agree": 6, "disagree": 0, "too_close_to_tell": 4}}, "r²SCAN+rVV10 against r²SCAN": {"on_each_member's_sign": {"agree": 5, "disagree": 0}, "on_each_pair's_order": {"agree": 6, "disagree": 0, "too_close_to_tell": 4}, "mean_difference": 0.098, "mean_absolute_difference_as_percent_of_the_mean_size": 2.3, "mean_absolute_difference_in_changes_between_members_as_percent_of_their_mean_size": 10.3}, "PBEsol against r²SCAN": {"on_each_member's_sign": {"agree": 5, "disagree": 0}, "on_each_pair's_order": {"agree": 6, "disagree": 0, "too_close_to_tell": 4}, "mean_difference": 0.268, "mean_absolute_difference_as_percent_of_the_mean_size": 6.2, "mean_absolute_difference_in_changes_between_members_as_percent_of_their_mean_size": 2.3}, "RPBE against r²SCAN": {"on_each_member's_sign": {"agree": 5, "disagree": 0}, "on_each_pair's_order": {"agree": 6, "disagree": 0, "too_close_to_tell": 4}, "mean_difference": -0.282, "mean_absolute_difference_as_percent_of_the_mean_size": 6.5, "mean_absolute_difference_in_changes_between_members_as_percent_of_their_mean_size": 23.0}, "HSE06 against r²SCAN": {"on_each_member's_sign": {"agree": 5, "disagree": 0}, "on_each_pair's_order": {"agree": 6, "disagree": 0, "too_close_to_tell": 4}, "mean_difference": -0.002, "mean_absolute_difference_as_percent_of_the_mean_size": 0.1, "mean_absolute_difference_in_changes_between_members_as_percent_of_their_mean_size": 5.7}}}]}